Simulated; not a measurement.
{"formula": "HoMgSn", "space_group": "I4/mmm", "property": "relaxed structure and formation energy", "method": {"name": "r²SCAN", "program": "our DFT code", "known_error": "On compounds of trivalent lanthanides with 4f in the core in our tests, it missed measured volumes by 1.5% and five formation enthalpies by 0.1 eV per atom on average. Its competing phases and elements may have used one too. Put on one zero, their energies agreed within 0.13 meV per atom in nine of ten, but about one magnetic run in fifty ended in another state."}, "notes": ["A learned potential took the relaxation's first steps, and DFT finished it. No distortion of lower symmetry was looked for, except any that an order of spins or orbitals brings, so the crystal may be unstable against one.", "The values with spin–orbit coupling rest on a further run, with no atom moved. All the others leave it out. The coupling's change in the states at the Fermi level is from a coarse mesh of k-points, which in our tests left it up to 0.06 per eV per atom off.", "The hull is built from a list of measured and predicted phases of these elements, in the same method. Most of those were relaxed by a learned potential and then loosely by DFT, which in a few left the potential's cell as it was.", "The states at the Fermi level are averaged over about 0.1 eV.", "Ho is calculated as trivalent, with its 4f electrons held in the core, so their moment and levels are left out. Its PAW file is pslibrary's, regenerated with an added f projector that was set by agreement with VASP.", "Its values with spin–orbit coupling are our DFT code's without it, plus the changes that VASP finds in r²SCAN, since our DFT code can't add it with our PAW files that hold 4f electrons in the core."], "caution": "Some of these results are doubtful; see the notes after them.", "values": {"formation_energy_eV_per_atom": -0.648, "energy_above_hull_meV_per_atom": 0, "band_gap_eV": 0.0, "states_at_fermi_level_per_eV_per_atom": 0.32, "unenhanced_sommerfeld_coefficient_mJ_per_K2_per_mol_of_atoms": 0.75, "density_g_per_cm3": 6.79, "volume_Å3_per_atom": 25.12, "magnetic_order_without_4f_moments": "none", "formation_energy_with_spin_orbit_eV_per_atom": -0.647, "band_gap_with_spin_orbit_eV": 0.0, "states_at_fermi_level_with_spin_orbit_per_eV_per_atom": 0.32, "dimensions_of_bonding": 3, "is_polar": false, "nearest_neighbours_Å": {"Mg–Sn": 3.07, "Ho–Sn": 3.11}, "neighbours": {"Ho": "5 Sn (1 at 3.11 and 4 at 3.12 Å) and 4 Mg at 3.42 Å", "Mg": "4 Sn at 3.07 Å, 4 Mg at 3.09 Å and 4 Ho at 3.42 Å", "Sn": "4 Mg at 3.07 Å and 5 Ho (1 at 3.11 and 4 at 3.12 Å)"}, "lowest_mixture_of_other_formulas": [{"formula": "Ho2MgSn2", "space_group": "P4/mbm", "share_of_atoms": 0.833, "formation_energy_eV_per_atom": -0.698, "structure_is_by_analogy": true}, {"formula": "Mg", "share_of_atoms": 0.167}], "energy_above_that_mixture_meV_per_atom": -66}, "structure": {"cell": {"a": 4.368, "c": 15.801}, "sites": [["Ho", "4e", 0, 0, 0.1664], ["Mg", "4c", 0, 0.5, 0], ["Sn", "4e", 0, 0, 0.3633]], "relaxed_in": "r²SCAN", "before_relaxation": {"source": "a calculated one from the Materials Project", "space_group": "I4/mmm", "cell": {"a": 4.367, "c": 15.791}, "sites": [["Ho", "4e", 0, 0, 0.1669], ["Mg", "4c", 0, 0.5, 0], ["Sn", "4e", 0, 0, 0.3635]]}}, "measured": ["The measured magnetic order is antiferromagnetic, in an incommensurate modulated pattern, by neutron diffraction, on a powder (Lemoine et al., Journal of Magnetism and Magnetic Materials, 2011). The calculation holds the 4f electrons of Ho in the core, and so leaves out their moments.", "A real order can be non-collinear, or repeat over a longer distance than any of the few arrangements that are calculated."], "notes_on_the_results": {"notes": ["The formation energy is relative to hcp Ho (with weak ferromagnetic 5d moments in r²SCAN; another order or stacking of that metal may lie slightly lower), hcp Mg and grey Sn.", "Learned potentials relaxed some other structures of this formula and put them higher, and DFT didn't calculate them, so one may still be lower. The nearest are in space groups Pnma and P6_3/mmc, and are estimated to lie about 40 and 115 meV per atom higher.", "The relaxed crystal is itself among the listed phases, one from the Materials Project, and the Materials Project or the COD lists a sample in its space group.", "Formation energies here have false steps from one lanthanide to the next. The energy above the hull mostly cancels these steps. r²SCAN puts grey tin, the reference for Sn, about 0.1 eV per atom too far below white tin, the metal (against the real difference in Mehl et al., arXiv:2010.07168). So a metal's formation energy can be about 0.1 eV too high for each Sn atom, as our fit to measured intermetallics also finds, with a wide scatter. That changes its energy above the hull only where elemental Sn is a competing phase. These calculations overstate the lanthanides' contraction. In our r²SCAN tests against measured cells, insulators' volumes were typically 2% too large with Pr or Nd and 1 to 2% too small with Dy to Tm, against 0.5% too large with Y, La or Lu.", "No lower state came from starting with parallel spins.", "In r²SCAN the crystal came out without moments, but a metal with much Ho can have a lower state with weak 5d moments, as the element has. Its formation energy, and any height above the hull, would then be slightly too high."]}, "run_times": {"relaxation_and_ground_state": ["The learned potential PET-OMat, first guess at the structure, which DFT may not use (6 atoms): 6 s on 4 vCPUs (AMD EPYC).", "Our DFT code, r²SCAN single point, 5 runs (6 atoms): from 6 s (64 k-points, spin-polarised) to 11 s (576 k-points) on 4 vCPUs (AMD EPYC), summing to 41 s.", "Our DFT code, r²SCAN relaxation (6 atoms, 243 k-points, 6 steps): 13 s on 4 vCPUs (AMD EPYC).", "Our DFT code, r²SCAN single point with band energies (6 atoms, 400 k-points, bands at 172 k-points): 13 s on 4 vCPUs (AMD EPYC)."]}}